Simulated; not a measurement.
{"formula": "ZrO2", "space_group": "Fm-3m", "property": "relaxed structure and ground state", "method": {"name": "BLYP", "program": "dft", "in_general": "The crystal is relaxed with density functional theory in a plane-wave PAW code, using BLYP, a GGA functional, with spin. DFT starts from a learned potential's guess (PET-MAD or PET-OMat) where that lies near the starting structure, and from the starting structure too where the guess goes far. A few collinear magnetic orders are tried wherever a moment survives, and the relaxation keeps the starting symmetry unless such an order lowers it. All this is at 0 K, for perfectly ordered crystals, without zero-point energy, spin–orbit coupling, a Hubbard U or long-range dispersion forces.", "caveats": ["Pure ZrO₂ is cubic only when very hot. Cubic crystals measured at room temperature usually hold Y or Ca, with O vacancies. This is the pure oxide."]}, "structure": {"cell": {"a": 5.165}, "sites": [["Zr", "4a", 0, 0, 0], ["O", "8c", 0.25, 0.25, 0.25]], "relaxed_in": "BLYP", "starting_structure": "a measured one from the Crystallography Open Database", "before_relaxation": {"space_group": "Fm-3m", "cell": {"a": 5.09}, "sites": [["Zr", "4a", 0, 0, 0], ["O", "8c", 0.25, 0.25, 0.25]]}}, "values": {"volume_Å3_per_atom": 11.48, "density_g_per_cm3": 5.94, "formation_energy_eV_per_atom": -3.482, "band_gap_eV": 3.28, "least_direct_gap_eV": 3.71, "magnetic_order": "none"}, "measured": ["Measured at an unlisted temperature: a = 5.090 Å (Katz, Journal of the American Ceramic Society 54, 531, 1971; COD 1521753). The relaxed volume is 4.5% larger."], "notes_on_the_results": {"notes": ["Relaxed ZrO₂: space group Fm-3m, 3 atoms in the primitive cell, 11.48 Å³ per atom, 5.94 g/cm³", "Neighbours: Zr has 8 O at 2.24 Å [ZrO₈ cube]. O has 4 Zr at 2.24 Å. The shortest Zr–Zr distance is 3.65 Å.", "Formation energy: −3.482 eV per atom, from hcp Zr (space group P6_3/mmc) and O₂ molecules.", "Magnetism: no moments survive from a start with parallel spins.", "Band gap (BLYP): 3.28 eV, indirect, from X to Γ. The least direct gap is 3.71 eV, at X."]}, "run_times": {"this_calculation": ["BLYP single point, 2 runs (3 atoms): 1 s (7×7×7 k-mesh, spin-polarised) and 3 s (10×10×10 k-mesh) on 4 vCPUs (Intel Xeon).", "BLYP relaxation (3 atoms, 7×7×7 k-mesh, 5 steps): 3 s on 4 vCPUs (Intel Xeon).", "BLYP single point with band energies, 2 runs (3 atoms, 7×7×7 k-mesh): 1 s (bands at 13 k-points) and 2 s (bands at 68 k-points) on 4 vCPUs (Intel Xeon).", "Together these used 40 vCPU-seconds."]}}